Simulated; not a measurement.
{"formula": "Bi2O2(BO3)", "space_group": "Cmc2_1", "property": "band gap", "method": {"name": "HSE06, without phonons or spin–orbit coupling, but for the values that name the coupling", "program": "dft", "known_error": "In our tests HSE06 closed several narrow gaps, of up to 0.3 eV, and an optical one of 0.75 eV. A zero can also be false where the real crystal has a lower symmetry."}, "notes": ["The calculation keeps the crystal's symmetry, so it could miss a gap that needs orbitals or charges to order, or atoms to pair."], "caution": "The crystal's structure or ground state is in some doubt; see the notes after the results.", "structure": {"cell": {"a": 13.734, "b": 5.427, "c": 5.495}, "sites": [["Bi", "8b", 0.1579, 0.2297, 0], ["B", "4a", 0, 0.3055, 0.4333], ["O", "4a", 0, 0.4403, 0.9551], ["O", "8b", 0.0878, 0.1859, 0.4175], ["O", "8b", 0.2417, 0.4982, 0.2294]], "relaxed_in": "r²SCAN", "starting_structure": "a calculated one from the Materials Project"}, "values": {"band_gap_eV": 0.0, "band_gap_with_spin_orbit_eV": 0.0}, "ground_state": {"method": "r²SCAN", "program": "dft", "energy_above_hull_meV_per_atom": 77, "band_gap_eV": 0.0, "band_gap_with_spin_orbit_eV": 0.0, "magnetic_order": "none"}, "notes_on_the_results": {"notes": ["When HSE06 is made self-consistent with spin–orbit coupling, there is still no gap.", "The remaining notes are on the crystal's structure and ground state.", "By the formula's charges, its Bi has a partly filled s shell, so in the real crystal those ions may split into two valences and open a gap. In our tests BaBiO₃, SrBiO₃ and BiO₂ were metals with one Bi site, but had gaps in lower forms with two."]}, "run_times": {"this_property": ["HSE06 single point with band energies (16 atoms, 72 k-points, bands at 8 k-points): 82 s on 16 vCPUs (Intel Xeon 6975P-C).", "r²SCAN+SOC single point with band energies (16 atoms, 144 k-points, with a search for the band edges over many further k-points): 34 s on 16 vCPUs (AMD EPYC).", "HSE06+SOC single point with band energies (16 atoms, 72 k-points, bands at 2 k-points): 6.2 min on 32 vCPUs (AMD EPYC).", "Together these used 3.8 vCPU-hours."]}}